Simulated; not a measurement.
{"formula": "V2Ru3Pt", "space_group": "I4_1/amd", "property": "optical response and colour of a metal", "method": {"name": "r²SCAN", "program": "dft", "known_error": "In our tests on 21 metals, its reflectance near 633 nm missed the measured one by 4 percentage points in the median, but by 19 to 28 in copper, TiN and AuAl₂, and in an earlier test by 38 in VN."}, "notes": ["The spectrum is that of independent particles, without local fields or spin–orbit coupling. The free electrons' damping isn't calculated, but taken as 0.1 eV. The transitions between bands are smeared by 0.1 eV, and their lifetimes, which would smooth peaks and dips, are left out.", "A reflectance is a flat surface's at normal incidence, and the colour is that of its mirror reflection in daylight. They and ε are means over polarisations. The film is free-standing and has that mean ε, and the sunlight is AM1.5G. The sphere is far smaller than the wavelength, and a value for a range is a mean over photon energy. The dip is the lowest clear local minimum from 390 to 750 nm, and its place is only rough.", "The lowest plasmon is taken as the first energy at which ε₁ rises through zero with an ε₂ under 2, or under 5 if that zero is sharp."], "structure": {"origin_choice": 2, "cell": {"a": 3.744, "c": 23.49}, "sites": [["V", "8e", 0, 0.25, 0.0444], ["Ru", "4a", 0, 0.75, 0.125], ["Ru", "8e", 0, 0.25, 0.2078], ["Pt", "4b", 0, 0.25, 0.375]], "relaxed_in": "r²SCAN", "starting_structure": "a calculated one from the Alexandria database"}, "values": {"unscreened_plasma_energy_of_free_electrons_eV": 4.2, "least_unscreened_plasma_energy_over_polarisations_eV": 3.71, "polarisation_of_plasmon_and_onset": "across c", "lowest_plasmon_eV": null, "interband_onset_eV": null, "reflectance_percent": {"450 nm": 67, "550 nm": 66, "633 nm": 67, "650 nm": 67}, "permittivity_at_633_nm": {"ε1": -6.0, "ε2": 42}, "dip_in_reflectance": {"wavelength_nm": 520, "reflectance_percent": 65}, "interband_ε2": {"0.5 eV": 127, "0.75 eV": 91, "1 eV": 66, "1.25 eV": 66, "1.5 eV": 54, "2 eV": 41, "3 eV": 29, "5 eV": 7.5}, "plasmonic_quality_−ε1/ε2_at_633_nm": 0.14, "colour_CIELAB": {"L*": 85, "a*": 2, "b*": -1, "C*": 2}, "sunlight_absorbed_by_an_opaque_piece_percent": 30, "daylight_through_a_10_nm_film_percent": 10, "width_of_hyperbolic_range_eV": 0.0, "absorption_of_a_small_sphere_in_water_um2_per_um3": {"400 to 700 nm": 7.3, "700 to 1350 nm": 2.5}, "mean_interband_ε2_from_800_to_2500_nm": 77}, "ground_state": {"method": "r²SCAN", "program": "dft", "energy_above_hull_meV_per_atom": 124, "magnetic_order": "none"}, "notes_on_the_results": {"notes": ["The free electrons' plasma energy is 4.20 eV (4.4 across c and 3.7 along c). The plasmon is given for light polarised across c, where the crystal conducts best. That polarisation's ε₁ first rises through zero at 10.28 eV, but with an ε₂ of 2.2 that is too damped to count as a plasmon. With such a loss a zero counts only if its width is under a fifth of its energy, and this one's width is 4.73 eV. That polarisation has no plasmon up to 24 eV.", "For light polarised across c, the ε₂ of the transitions between bands is already over 1 at 0.3 eV, the lowest energy that is looked at, so no onset is given.", "At 633 nm, depending on the polarisation, it reflects 66% across c and 69% along c, a contrast of 3 points.", "The absorption of a small sphere of it in water has no strong, clear peak between 0.5 and 5 eV, but rises to 45 μm² per μm³ by 5 eV. The sphere's plasmon needs ε₁ near −3.5 and a small ε₂.", "From 1.02 eV to 1.09 eV, ε₁ is negative for one polarisation and positive for another. But to count as hyperbolic it has to be larger in size than ε₂ in both, and no such range is 0.05 eV wide. Within that stretch it comes nearest at 1.04 eV, where ε is −5.4 + 62i across c and 1.6 + 80i along c."]}, "run_times": {"this_property": ["r²SCAN single point with independent-particle optics (12 atoms, 400 k-points, 100-point k-mesh for the optics, 206 bands, k·p interpolation between the k-points): 3.8 min on 4 vCPUs (Intel Xeon)."]}}